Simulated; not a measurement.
{"formula": "Cs2SnBr5Cl", "space_group": "I4mm", "property": "orbital make-up of the electronic states", "method": {"name": "r²SCAN+rVV10, with Löwdin's projections of the states", "program": "our DFT code", "known_error": "In our tests on 61 crystals, our DFT code and VASP agreed within 0.05 eV on a centre and 1 point on a share nine times in ten, but another choice of orbitals often changes a share by 10 to 60% of itself, and typically moves a centre by 0.1 eV, or by 0.3 for an early metal's d and 0.7 for a metal's p."}, "notes": ["Our DFT code projects the states on free atoms' orbitals, made orthogonal by Löwdin's method, and our own script averages over energy, so counts and shares are approximate.", "A shell's centre is the mean energy of the middle 80% of its filled states, over all its element's atoms, and its marks are the means around their 10% and 90% points. Its count includes its share of the bonds, so a formally empty shell has one too.", "Energies are from the valence-band top, and states are counted down to −17 eV. A shell may have gaps between its marks, so its centre is a mean and needn't be a level. Weight in a distant band can pull a mark far out, and the centre too.", "The shares of the highest filled and the lowest empty state are means over any states that are degenerate with them. Those within 0.3 eV can differ, since a flatter band nearby can outweigh that state.", "The rest of the states lies in shells that aren't named, such as most elements' outer s, or in no orbital, as between the atoms. Most metals' empty p shells aren't projected on, so their neighbours' counts and shares take in part of that weight.", "The empty d shell of Cs isn't projected on, so the other atoms' shares take in part of that weight.", "These states are calculated without spin–orbit coupling, which would split Br 4p, Cs 5p and Sn 5p.", "The remaining notes are on the crystal's structure and ground state.", "The gap of a halide in r²SCAN+rVV10 is typically 25 to 35% too narrow, by our tests."], "structure": {"cell": {"a": 7.563, "c": 10.735}, "sites": [["Cs", "4b", 0, 0.5, 0], ["Sn", "2a", 0, 0, 0.2506], ["Br", "2a", 0, 0, 0.006], ["Br", "8c", 0.2449, 0.2449, 0.2503], ["Cl", "2a", 0, 0, 0.4802]], "relaxed_in": "r²SCAN+rVV10", "starting_structure": "a calculated one from the Alexandria database"}, "values": {"filled_shells": {"Cs 5p": {"electrons_per_atom": 6.0, "centre_eV": -6.43, "lower_mark_eV": -6.5, "upper_mark_eV": -6.3}, "Sn 5s": {"electrons_per_atom": 1.1, "centre_eV": -7.41, "lower_mark_eV": -14.5, "upper_mark_eV": -6.3}, "Sn 5p": {"electrons_per_atom": 1.9, "centre_eV": null, "lower_mark_eV": null, "upper_mark_eV": -2.9}, "Br 4p": {"electrons_per_atom": 5.4, "centre_eV": -1.26, "lower_mark_eV": -3.3, "upper_mark_eV": -0.4}, "Cl 3p": {"electrons_per_atom": 5.5, "centre_eV": -1.79, "lower_mark_eV": -3.7, "upper_mark_eV": -0.8}}, "shares_within_0.3_eV_of_the_valence_band_top_percent": {"Br 4p": 96, "Cl 3p": 3, "the rest": 1}, "shares_within_0.3_eV_of_the_conduction_band_bottom_percent": {"Br 4p": 45, "Sn 5s": 38, "Cl 3p": 7, "the rest": 10}, "shares_of_the_highest_filled_state_percent": {"Br 4p": 100}, "shares_of_the_lowest_empty_state_percent": {"Br 4p": 43, "Sn 5s": 38, "Cl 3p": 7, "the rest": 11}}, "ground_state": {"method": "r²SCAN+rVV10", "program": "our DFT code", "energy_above_hull_meV_per_atom": 2, "magnetic_order": "none"}, "notes_on_the_results": {"notes": ["Part of Sn 5p lies far down, among the s bands, which pull its lower mark down to −13.9 eV, and can pull its centre too, which comes out at −5.98 eV, so neither is given as a value.", "The highest energy at which Cs 5p holds most of the states is −6.30 eV, with no empty range between that and the next filled states."]}, "run_times": {"this_property": ["Our DFT code, r²SCAN+rVV10 single point with density of states (9 atoms, 5×5×5 k-mesh, 11×11×11 k-mesh for the density of states): 47 s on 16 vCPUs (Intel Xeon)."]}}